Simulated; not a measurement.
{"formula": "Sr6Bi3Sb", "space_group": "P2_1/c", "property": "electric field gradients and quadrupole couplings", "method": {"name": "r²SCAN+rVV10", "program": "dft", "known_error": "In our tests on 74 crystals, 83 quadrupole couplings of various elements lay typically 10% from the measured ones, and within 25% four times in five, though small ones can be far off."}, "notes": ["The gradients are for atoms at rest. Vzz is the tensor's principal value of largest size. A coupling is the size of eQVzz/h, for the isotope's tabulated quadrupole moment Q (Stone, IAEA, INDC(NDS)-0833, 2021, and for Bi arXiv:2503.19488). A site's number counts its element's sites in the structure's order. The gradients are calculated with harder PAW data than usual, which can change the gradients at elements other than Bi by about a tenth.", "Spin–orbit coupling is left out, which can move the gradients at and beside Bi and Sb. In our tests it moved some heavy elements' by next to nothing, and Bi's in Bi₂Se₃ by over half.", "The remaining notes are on the crystal's structure and ground state.", "The ground state's two gaps alone don't show whether spin–orbit coupling has inverted the bands.", "Without spin–orbit coupling, the gap in r²SCAN+rVV10 of a compound of Pb, Bi or Po can be far wider than the real one, as it is in PbTe and Bi₂Te₃.", "With spin–orbit coupling a gap in r²SCAN+rVV10 is usually too narrow, unless the bands are inverted, so it needn't be nearer the real one than the gap without."], "structure": {"cell": {"a": 8.258, "b": 8.828, "c": 14.233, "beta": 124.95}, "sites": [["Sr", "4e", 0.1137, 0.1832, 0.4311], ["Sr", "4e", 0.2405, 0.6902, 0.4227], ["Sr", "4e", 0.4065, 0.0802, 0.2516], ["Bi", "2a", 0, 0, 0], ["Bi", "4e", 0.2207, 0.0798, 0.7468], ["Sb", "2d", 0.5, 0, 0.5]], "relaxed_in": "r²SCAN+rVV10", "starting_structure": "a calculated one from the Alexandria database"}, "values": {"sites": {"Sr1": {"Vzz_1e21_V_per_m2": -7.18, "asymmetry": 0.68, "isotope": "87Sr", "quadrupole_coupling_size_MHz": 53.0, "highest_NQR_line_MHz": 8.49}, "Sr2": {"Vzz_1e21_V_per_m2": -7.1, "asymmetry": 0.7, "isotope": "87Sr", "quadrupole_coupling_size_MHz": 52.4, "highest_NQR_line_MHz": 8.37}, "Sr3": {"Vzz_1e21_V_per_m2": 6.97, "asymmetry": 0.03, "isotope": "87Sr", "quadrupole_coupling_size_MHz": 51.4, "highest_NQR_line_MHz": 8.56}, "Bi1": {"Vzz_1e21_V_per_m2": 20.4, "asymmetry": 0.66, "Vzz_axis": "at 67° to its shortest bond (to Sr)", "isotope": "209Bi", "quadrupole_coupling_size_MHz": 208, "highest_NQR_line_MHz": 33.5}, "Bi2": {"Vzz_1e21_V_per_m2": -15.9, "asymmetry": 0.46, "Vzz_axis": "at 15° to its shortest bond (to Sr)", "isotope": "209Bi", "quadrupole_coupling_size_MHz": 162, "highest_NQR_line_MHz": 26.5}, "Sb": {"Vzz_1e21_V_per_m2": 8.15, "asymmetry": 0.78, "isotope": "121Sb", "quadrupole_coupling_size_MHz": 107, "highest_NQR_line_MHz": 29.4}}}, "ground_state": {"method": "r²SCAN+rVV10", "program": "dft", "energy_above_hull_meV_per_atom": 89, "magnetic_order": "none"}, "notes_on_the_results": {"notes": ["By Löwdin's projections, Bi1's p orbital along the axis of Vzz holds 1.34 electrons, and the two across it 1.38 each on average; Bi2's p orbital along the axis of Vzz holds 1.37 electrons, and the two across it 1.34 each on average. These counts move charge from anions to cations, so they compare only between sites with like neighbours, and to about 0.03 electron. In our tests an imbalance of under 0.2 electron followed the gradient poorly."]}, "run_times": {"this_property": ["r²SCAN+rVV10 single point with electric field gradients (20 atoms, 54 k-points, 800 eV cutoff): 54 s on 16 vCPUs (AMD EPYC).", "r²SCAN+rVV10 single point (20 atoms, 54 k-points): 32 s on 16 vCPUs (AMD EPYC).", "Together these used 23 vCPU-minutes."]}}